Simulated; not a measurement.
{"formula": "(NH3OH)Cl", "space_group": "P2_1/c", "property": "Bader charges", "method": {"name": "r²SCAN+rVV10, with Bader's analysis of the density", "program": "our DFT code", "known_error": "In our tests on over 100 crystals, our DFT code's and VASP's mean charges of an element differed by 0.01 e in the median, and by about 0.3 e at most, in perchlorates, where our DFT code's match a calculation with all the electrons."}, "notes": ["Sites are numbered by element in the order of the structure's list, and are given only where an element's atoms differ by 0.05 e or more.", "A Bader charge is not an oxidation state: in a salt it's usually smaller, and in an alloy it also counts how the atoms share the space.", "Our own script averages the atoms' charges, and gives any maximum of the density on a bond between two like atoms of a non-metal or metalloid to those atoms.", "The remaining notes are on the crystal's structure and ground state.", "In a crystal of molecules, the gap in r²SCAN+rVV10 was typically 35 to 45% narrower than by G₀W₀ in our tests."], "values": {"mean_charges_e": {"N": -0.62, "H": 0.53, "Cl": -0.73, "O": -0.76}, "charges_of_unlike_sites_e": {"H1": 0.49, "H2": 0.5, "H3": 0.62, "H4": 0.5}, "mean_basin_volumes_Å3": {"N": 11.1, "H": 2.4, "Cl": 30.3, "O": 14.6}}, "structure": {"cell": {"a": 6.815, "b": 5.906, "c": 7.595, "beta": 121.03}, "sites": [["N", "4e", 0.2225, 0.1646, 0.2761], ["H", "4e", 0.0774, 0.1771, 0.131], ["H", "4e", 0.2127, 0.0256, 0.3546], ["H", "4e", 0.2605, 0.0168, 0.8226], ["H", "4e", 0.3701, 0.1526, 0.2689], ["Cl", "4e", 0.261, 0.6895, 0.1076], ["O", "4e", 0.2365, 0.1456, 0.894]], "relaxed_in": "r²SCAN+rVV10", "starting_structure": "a measured one from the Crystallography Open Database"}, "ground_state": {"method": "r²SCAN+rVV10", "program": "our DFT code", "energy_above_hull_meV_per_atom": 230, "magnetic_order": "none"}, "run_times": {"this_property": ["Our DFT code, r²SCAN+rVV10 single point with Bader charges (28 atoms, 150 k-points): 8 s on 16 vCPUs (Intel Xeon)."]}}